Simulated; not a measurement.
{"formula": "K2GdCl5", "space_group": "Pnma", "property": "electric field gradients and quadrupole couplings", "method": {"name": "r²SCAN+rVV10", "program": "dft", "known_error": "In our tests on 74 crystals, none a known magnet or with a U, 83 quadrupole couplings lay typically 10% from the measured ones, but small ones can be far off, and in four salts with nearly degenerate d orbitals Fe's Mössbauer splittings were mostly 1.6 to 3 times too large."}, "notes": ["The gradients are for atoms at rest. Vzz is the tensor's principal value of largest size. A coupling is the size of eQVzz/h, for the isotope's tabulated quadrupole moment Q (Stone, IAEA, INDC(NDS)-0833, 2021). A site's number counts its element's sites in the structure's order.", "Spin–orbit coupling is left out, which can move the gradients at and beside Gd. In our tests it moved some heavy elements' by next to nothing, and Bi's in Bi₂Se₃ by over half.", "The gradient at Gd is less sure than the known error says: in our tests on three metals, Gd's was 0.4 to 1.6 times the measured one.", "The gradients are those of the magnetic state, whose order, uneven filling of the orbitals or slight distortion can give a site a gradient or an asymmetry that the structure's symmetry forbids. Where it makes a site's atoms differ, the largest is given. An NQR line leaves out the hyperfine field of that order, which would split it.", "The remaining notes are on the crystal's structure and ground state.", "The gap of a halide in r²SCAN+rVV10 is typically 25 to 35% too narrow, by our tests.", "r²SCAN+rVV10 can choose the wrong magnetic order, or give one to a crystal that really has none."], "caution": "Some of these results are doubtful; see the notes after them.", "values": {"sites": {"K": {"Vzz_1e21_V_per_m2": -0.88, "asymmetry": 0.96, "isotope": "39K", "quadrupole_coupling_size_MHz": 1.28, "highest_NQR_line_MHz": 0.733}, "Gd": {"Vzz_1e21_V_per_m2": -7.64, "asymmetry": 0.49, "isotope": "155Gd", "quadrupole_coupling_size_MHz": 235, "highest_NQR_line_MHz": 122}, "Cl1": {"Vzz_1e21_V_per_m2": 4.28, "asymmetry": 0.13, "Vzz_axis": "along c (towards a neighbouring Gd)", "isotope": "35Cl", "quadrupole_coupling_size_MHz": 8.46, "highest_NQR_line_MHz": 4.24}, "Cl2": {"Vzz_1e21_V_per_m2": 3.11, "asymmetry": 0.04, "Vzz_axis": "towards a neighbouring Gd", "isotope": "35Cl", "quadrupole_coupling_size_MHz": 6.15, "highest_NQR_line_MHz": 3.08}, "Cl3": {"Vzz_1e21_V_per_m2": 3.5, "asymmetry": 0.99, "isotope": "35Cl", "quadrupole_coupling_size_MHz": 6.92, "highest_NQR_line_MHz": 3.98}, "Cl4": {"Vzz_1e21_V_per_m2": -3.65, "asymmetry": 0.94, "Vzz_axis": "at 85° to its shortest bond (to Gd)", "isotope": "35Cl", "quadrupole_coupling_size_MHz": 7.22, "highest_NQR_line_MHz": 4.1}}}, "structure": {"cell": {"a": 12.466, "b": 8.58, "c": 7.841}, "sites": [["K", "8d", 0.1711, 0.0064, 0.0586], ["Gd", "4c", 0.006, 0.25, 0.5768], ["Cl", "4c", 0.0077, 0.25, 0.9251], ["Cl", "4c", 0.1821, 0.25, 0.3774], ["Cl", "4c", 0.295, 0.25, 0.8406], ["Cl", "8d", 0.0746, 0.5444, 0.6686]], "relaxed_in": "r²SCAN+rVV10", "starting_structure": "a calculated one from the Materials Project"}, "ground_state": {"method": "r²SCAN+rVV10", "program": "dft", "energy_above_hull_meV_per_atom": 0, "magnetic_order": "ferromagnetic", "kind_of_order_is_decided_in_this_method": false}, "notes_on_the_results": {"notes": ["By Löwdin's projections, Cl1's p orbital along the axis of Vzz holds 1.81 electrons, and the two across it 1.91 each on average; Cl3's p orbital along the axis of Vzz holds 1.82 electrons, and the two across it 1.91 each on average; Cl4's p orbital along the axis of Vzz holds 1.89 electrons, and the two across it 1.81 each on average. These counts move charge from anions to cations, so they compare only between sites with like neighbours, and to about 0.03 electron. In our tests an imbalance of under 0.2 electron followed the gradient poorly.", "Where the asymmetry is near 1, Vzz's sign and axis say little.", "The remaining notes are on the crystal's structure and ground state.", "The magnetic order is undecided, since the lowest states are too close to rank with confidence."]}, "run_times": {"this_property": ["r²SCAN+rVV10 single point with electric field gradients (32 atoms, 64 k-points, spin-polarised): 4.2 min on 16 vCPUs (Intel Xeon).", "r²SCAN+rVV10 single point (32 atoms, 64 k-points, spin-polarised): 2.7 min on 16 vCPUs (Intel Xeon).", "Together these used 1.8 vCPU-hours."]}}